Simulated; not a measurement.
{"formula": "SiC", "space_group": "F-43m", "property": "point defect", "of": {"defect": "interstitial Mg"}, "method": {"name": "DD-RSH-CAM supercell at one k-point, with the atoms relaxed from where r²SCAN left them after a search in PBEsol, and corrected for its size, with r²SCAN's changes of energy in a larger supercell of 144 atoms", "program": "VASP 6.6.1, with our DFT code for the band gap and the permittivities, and pydefect 0.10.1 for the correction", "known_error": "This sort of defect wasn't checked systematically, but donors' levels deeper than 0.1 eV were 0.4 eV from measured ones on average, and anion vacancies' 0.2 eV; those tests had no larger supercell and no relaxation in the hybrid. This method failed a later check on impurities of many sorts, though it would have passed without the cases in Ge. It missed 6 of 24 measured levels, and we allowed at most a fifth. With each missed one put at a band edge, it was off by 19% of the gap on average, and a guess of mid-gap by 28%. That leaves out 82 more, which it hadn't settled or hadn't been run for. Of the 17 in hosts other than Ge it missed 3, and was off by 14%, against that guess's 25%."}, "notes": ["Charges from +2 to 0 were calculated, in a supercell of 72 atoms whose images lie 9.7 Å apart. There, at one mean-value k-point, away from Γ, VASP relaxed eight defect structures with PBEsol, and then, with r²SCAN, the best at each charge that the defect held. A relaxation stops, often at its first step in the second functional, once it is predicted to gain under 4 meV more in the first or 8 meV in the second, and that gain is counted. One that runs out of steps may have up to 50 meV left. The size correction (after Kumagai and Oba) uses a static permittivity of 9.8.", "Only its likeliest places were calculated, so a lower one may have been missed. Only the nearest neighbours are listed, so longer bonds may be left out.", "A shallow level's depth isn't the hybrid's own, since the model takes its mass and permittivity from the study in r²SCAN.", "The remaining notes are on the crystal's structure and ground state.", "The gap in r²SCAN is typically 20 to 30% too narrow, by our tests."], "caution": "Some of these results are doubtful; see the notes after them.", "structure": {"cell": {"a": 4.356}, "sites": [["Si", "4a", 0, 0, 0], ["C", "4c", 0.25, 0.25, 0.25]], "relaxed_in": "r²SCAN", "starting_structure": "a measured one from the Crystallography Open Database"}, "values": {"host_band_gap_eV": 2.46, "stable_charges": [2, 1, 0], "further_charges_may_be_stable": true, "transition_levels": [{"charges": "+2/+1", "above_valence_band_eV": 2.29, "below_conduction_band_eV": 0.17, "kind": "shallow donor"}, {"charges": "+1/0", "above_valence_band_eV": 2.41, "below_conduction_band_eV": 0.04, "kind": "shallow donor"}]}, "ground_state": {"method": "r²SCAN", "program": "our DFT code", "energy_above_hull_meV_per_atom": 0, "magnetic_order": "none"}, "notes_on_the_results": {"notes": ["VASP then relaxed the perfect cell and two of the defect's structures in DD-RSH-CAM, on the same lattice. The perfect cell's atoms hardly moved. The valence-band top is the perfect cell's highest level, moved by r²SCAN's step from its k-point to the true top, and the gap of 2.5 eV is DD-RSH-CAM's by our DFT code. DD-RSH-CAM's share of exact exchange falls from 100% at short range to 15% at long range, which is the inverse of the crystal's electronic permittivity, and is half way between at 0.3 Å.", "With r²SCAN, VASP also relaxed the states that are stable or nearly so in a larger supercell, of 144 atoms whose images lie 12.7 Å apart, and corrected them likewise. That changed their energies by −0.10 eV at +2. DD-RSH-CAM wasn't run in that cell, and its energies at those charges are given the same changes.", "As the Fermi level rises through the gap, the defect's charge goes from +2 to +1, then 0. (+2/+1) is shallow: no deeper state of its electron was found, and a hydrogen-like model with a calculated band mass of 0.29 free-electron masses binds it by roughly 0.17 eV. (+1/0) is shallow: no deeper state of its electron was found, and a hydrogen-like model with a calculated band mass of 0.29 free-electron masses binds it by roughly 0.042 eV. No negative state was found to be stable in the gap.", "Counting from the valence-band top, the study from r²SCAN's energies, in HSE06's gap of 2.2 eV, has (+2/+1) shallow, about 0.17 eV from the conduction-band bottom by a hydrogen-like model; (+1/0) shallow, about 0.042 eV from the conduction-band bottom by a hydrogen-like model.", "At a charge of +2, it has 4 C at 1.94 Å and 6 Si at 2.35 Å.", "In DD-RSH-CAM some of the charge is in a band at a charge of +1, so that state is left out.", "The defect's own relaxation in DD-RSH-CAM gained 0.00 eV at +2.", "No run was made at a negative charge, since the search stops where PBEsol shows no level of the defect's own for more electrons, so such a state isn't ruled out.", "These further numbers aren't settled. A state at a charge of +1 isn't counted, since some of the charge is in a band. If it is counted, then by DD-RSH-CAM's own states, at +2 and +1, (+2/+1) lies 0.17 eV below the conduction-band bottom. The energy of so spread an electron depends on the cell. At its one k-point, the perfect crystal's lowest empty level lies 0.79 eV above the conduction-band bottom, and the electron gains up to 0.31 eV by exchange with itself.", "The functionals r²SCAN, HSE06 and DD-RSH-CAM agree that this defect can turn positive (a donor level), and that it is stable at a charge of +2, +1 and 0. A level counts here however deep it is, and needn't dope the crystal. Further charges may be stable in each. Of the levels that can be compared, (+2/+1) differs most: r²SCAN, HSE06 and DD-RSH-CAM make it shallow by the same hydrogen-like model, and differ by 1% of the gap. These results aren't independent: each hybrid starts from r²SCAN's structures and spins and tries no other charge, and r²SCAN takes HSE06's band edges.", "Across a series of dopants between the atoms in this crystal, r²SCAN, HSE06 and DD-RSH-CAM agree on the trend of the levels that all three give as values. Among 9 dopants, 35 pairs of those levels have the same charges and lie at least 5% of the gap apart in some functional, and all three put 35 of these pairs in the same order. That leaves out any level that one of them doesn't settle, on which they may agree less. On whether a dopant can turn positive, negative, both or neither anywhere in the gap, they agree for 9 of the 9 whose stable charges all three give."]}, "run_times": {"this_property": ["Our DFT code, r²SCAN DFPT permittivity and Born charges with their ground state (2 atoms, 432 k-points, further k-points of its own for the field's response): 5 s on 4 vCPUs (Intel Xeon Platinum 8488C).", "Our DFT code, RPA@r²SCAN dielectric matrix at one q-point with its ground state (2 atoms, 16 k-points, 186 empty bands, 150 eV screening cutoff): 2 s on 4 vCPUs (Intel Xeon).", "Our DFT code, DD-RSH-CAM single point (2 atoms, 432 k-points): 3 s on 16 vCPUs (AMD EPYC).", "Our DFT code, DD-RSH-CAM's screened stand-in single point with band energies (2 atoms, 432 k-points, bands at 1 k-point): 5 s on 16 vCPUs (AMD EPYC).", "Our DFT code, r²SCAN single point (2 atoms, 432 k-points): 3 s on 4 vCPUs (AMD EPYC).", "Our DFT code, HSE06 single point with band energies (2 atoms, 432 k-points, bands at 1 k-point): 4 s on 16 vCPUs (AMD EPYC).", "Our DFT code, r²SCAN single point with band energies (2 atoms, 10×10×10 k-mesh, bands at 4 k-points): 3 s on 4 vCPUs (AMD EPYC).", "Our DFT code, r²SCAN DFPT Γ-point phonons, permittivity and Born charges with their ground state (2 atoms, 432 k-points, further k-points of its own for the field's response): 5 s on 4 vCPUs (AMD EPYC).", "pydefect, finite-size charge corrections, 9 runs: 2 to 3 s each on 4 vCPUs (AMD EPYC), summing to 22 s.", "Its runs, timed or not, include those on the perfect crystal, and the semilocal search for the defect's structures."]}}